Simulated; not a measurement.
{"series": "AlN with n Sr on cation sites and n Hf on cation sites, in a cell of 48 formula units, stress-free", "what_changes": "the number n", "about": "These values are gathered from the members' own records, and the series may have further members that aren't given here. A pair of members is compared in the methods that have both. The methods disagree on it if two put it in opposite orders, each by more than any stated margin, and it's otherwise too close to tell if one is within that margin. Signs are counted likewise. A percentage is null where the mean size is within the margin. Agreement between methods doesn't show that they're right.", "quantities": [{"quantity": "the rock salt phase's energy over the wurtzite phase's, in meV per formula unit", "methods_and_checks": ["DFT, from structures that the learned potential PET-MAD proposed. Each semilocal functional has its own relaxations, and any other method is a single point on those of r²SCAN+rVV10. Rock salt's cations are always quasi-random. The nearest checks against measurements follow, for r²SCAN+rVV10. The dopant's share past which rock salt is lower than wurtzite, against where it first appears in films: 33% off on 4 values (mark 25%). This missed our marks. It's 49% against 35 to 40% in AlScN, 37% against 58% in ZnMgO, and 19% against 30% in AlCrN."], "members": [{"member": "n = 0 (Al48N48)", "r²SCAN+rVV10": 300.9, "r²SCAN": 342.2, "PBEsol": 208.7, "LDA": 194.0, "HSE06": 290.4, "RPA@r²SCAN": 313.4}, {"member": "n = 2 (Al44Sr2Hf2N48)", "r²SCAN+rVV10": 360.2, "r²SCAN": 401.9, "PBEsol": 261.4, "LDA": 251.8, "HSE06": 352.6}, {"member": "n = 4 (Al40Sr4Hf4N48)", "r²SCAN+rVV10": 380.2, "r²SCAN": 419.2, "PBEsol": 284.6, "LDA": 278.0, "HSE06": 378.2}, {"member": "n = 6 (Al36Sr6Hf6N48)", "note": "Its own record lists a doubt. In r²SCAN, the rock salt phase distorted past our own limit of 0.40 Å rms.", "r²SCAN+rVV10": 338.4, "PBEsol": 261.1, "LDA": 252.6, "HSE06": 342.1}, {"member": "n = 8 (Al32Sr8Hf8N48)", "note": "No value, as the wurtzite phase had 1 of its 24 columns turn over."}, {"member": "n = 12 (Al24Sr12Hf12N48)", "note": "No value, as the rock salt phase distorted past our own limit of 0.40 Å rms."}], "agreement": {"margin": 2.0, "all methods": {"on_each_member's_sign": {"agree": 4, "disagree": 0}, "on_each_pair's_order": {"agree": 5, "disagree": 0, "too_close_to_tell": 1}}, "PBEsol against r²SCAN+rVV10": {"on_each_member's_sign": {"agree": 4, "disagree": 0}, "on_each_pair's_order": {"agree": 5, "disagree": 0, "too_close_to_tell": 1}, "mean_difference": -91.0, "mean_absolute_difference_as_percent_of_the_mean_size": 26.4, "mean_absolute_difference_in_changes_between_members_as_percent_of_their_mean_size": 26.1}, "LDA against r²SCAN+rVV10": {"on_each_member's_sign": {"agree": 4, "disagree": 0}, "on_each_pair's_order": {"agree": 5, "disagree": 0, "too_close_to_tell": 1}, "mean_difference": -101.0, "mean_absolute_difference_as_percent_of_the_mean_size": 29.2, "mean_absolute_difference_in_changes_between_members_as_percent_of_their_mean_size": 27.9}, "HSE06 against r²SCAN+rVV10": {"on_each_member's_sign": {"agree": 4, "disagree": 0}, "on_each_pair's_order": {"agree": 6, "disagree": 0}, "mean_difference": -4.1, "mean_absolute_difference_as_percent_of_the_mean_size": 1.7, "mean_absolute_difference_in_changes_between_members_as_percent_of_their_mean_size": 18.6}, "r²SCAN against r²SCAN+rVV10": {"on_each_member's_sign": {"agree": 3, "disagree": 0}, "on_each_pair's_order": {"agree": 3, "disagree": 0}, "mean_difference": 40.7, "mean_absolute_difference_as_percent_of_the_mean_size": 11.7, "mean_absolute_difference_in_changes_between_members_as_percent_of_their_mean_size": 3.4}}}, {"quantity": "the wurtzite phase's gap, in eV", "methods_and_checks": ["DFT, from structures that the learned potential PET-MAD proposed. Each semilocal functional has its own relaxations, and any other method is a single point on those of r²SCAN+rVV10. The gap counts a defect's level. The nearest checks against measurements follow. The HSE06 gap, against AlScN, AlBN, AlYN and ZnMgO films: 12% off on 13 values (mark 10%); the changes are 39% off; 7 of 8 go the right way. This missed our marks."], "members": [{"member": "n = 0 (Al48N48)", "r²SCAN+rVV10": 4.89, "r²SCAN": 4.9, "PBEsol": 4.11, "LDA": 4.42, "HSE06": 5.63, "G₀W₀@r²SCAN": 6.42}, {"member": "n = 2 (Al44Sr2Hf2N48)", "r²SCAN+rVV10": 3.75, "r²SCAN": 3.76, "PBEsol": 3.09, "LDA": 3.31, "HSE06": 4.52}, {"member": "n = 4 (Al40Sr4Hf4N48)", "r²SCAN+rVV10": 2.74, "r²SCAN": 2.76, "PBEsol": 2.34, "LDA": 2.32, "HSE06": 3.54}, {"member": "n = 6 (Al36Sr6Hf6N48)", "r²SCAN+rVV10": 1.75, "r²SCAN": 1.78, "PBEsol": 1.44, "LDA": 1.38, "HSE06": 2.54}, {"member": "n = 8 (Al32Sr8Hf8N48)", "note": "No value, as the wurtzite phase had 1 of its 24 columns turn over."}, {"member": "n = 12 (Al24Sr12Hf12N48)", "r²SCAN+rVV10": 1.77, "r²SCAN": 1.81, "PBEsol": 1.44, "LDA": 1.4, "HSE06": 2.47}], "agreement": {"margin": 0.03, "all methods": {"on_each_member's_sign": {"agree": 5, "disagree": 0}, "on_each_pair's_order": {"agree": 9, "disagree": 0, "too_close_to_tell": 1}}, "r²SCAN against r²SCAN+rVV10": {"on_each_member's_sign": {"agree": 5, "disagree": 0}, "on_each_pair's_order": {"agree": 9, "disagree": 0, "too_close_to_tell": 1}, "mean_difference": 0.022, "mean_absolute_difference_as_percent_of_the_mean_size": 0.7, "mean_absolute_difference_in_changes_between_members_as_percent_of_their_mean_size": 1.0}, "PBEsol against r²SCAN+rVV10": {"on_each_member's_sign": {"agree": 5, "disagree": 0}, "on_each_pair's_order": {"agree": 9, "disagree": 0, "too_close_to_tell": 1}, "mean_difference": -0.496, "mean_absolute_difference_as_percent_of_the_mean_size": 16.6, "mean_absolute_difference_in_changes_between_members_as_percent_of_their_mean_size": 15.4}, "LDA against r²SCAN+rVV10": {"on_each_member's_sign": {"agree": 5, "disagree": 0}, "on_each_pair's_order": {"agree": 9, "disagree": 0, "too_close_to_tell": 1}, "mean_difference": -0.414, "mean_absolute_difference_as_percent_of_the_mean_size": 13.9, "mean_absolute_difference_in_changes_between_members_as_percent_of_their_mean_size": 3.3}, "HSE06 against r²SCAN+rVV10": {"on_each_member's_sign": {"agree": 5, "disagree": 0}, "on_each_pair's_order": {"agree": 9, "disagree": 0, "too_close_to_tell": 1}, "mean_difference": 0.76, "mean_absolute_difference_as_percent_of_the_mean_size": 25.5, "mean_absolute_difference_in_changes_between_members_as_percent_of_their_mean_size": 3.0}}}, {"quantity": "the barrier to uniform reversal by the layered hexagonal structure, in meV per formula unit", "methods_and_checks": ["DFT, from structures that the learned potential PET-MAD proposed. Each semilocal functional has its own relaxations, and any other method is a single point on those of r²SCAN+rVV10. A barrier is its top over the starting state, so it leaves out the larger climb from any lower structure on the way. Barriers have no measured values. The nearest checks against measurements follow, for r²SCAN+rVV10. The steepest slope of a uniform reversal's energy against its polarisation, in stress-free cells, against alloy films' coercive fields: 4.0 times as large on 9 values (mark 50%). This missed our marks. In clamped AlScN it's 6 times. Films switch by nuclei and moving walls. That slope's relative changes, against those of coercive fields: the changes are 39% off; 12 of 14 go the right way. This met our marks."], "members": [{"member": "n = 0 (Al48N48)", "r²SCAN+rVV10": 226.2, "r²SCAN": 234.8, "PBEsol": 194.5, "LDA": 194.1, "HSE06": 223.6, "RPA@r²SCAN": 243.0}, {"member": "n = 2 (Al44Sr2Hf2N48)", "r²SCAN+rVV10": 239.2, "r²SCAN": 248.2, "PBEsol": 200.1, "LDA": 199.9, "HSE06": 235.0}, {"member": "n = 4 (Al40Sr4Hf4N48)", "r²SCAN+rVV10": 262.5, "r²SCAN": 271.0, "PBEsol": 216.9, "LDA": 217.2, "HSE06": 256.1}, {"member": "n = 6 (Al36Sr6Hf6N48)", "note": "Its own record lists a doubt. In r²SCAN the band by the layered hexagonal structure settled on another way than in r²SCAN+rVV10, so its top (217.5 meV per formula unit) isn't counted as this route's barrier. In PBEsol the band by the layered hexagonal structure settled on another way than in r²SCAN+rVV10, so its top (167.8 meV per formula unit) isn't counted as this route's barrier. In LDA the band by the layered hexagonal structure settled on another way than in r²SCAN+rVV10, so its top (167.0 meV per formula unit) isn't counted as this route's barrier.", "r²SCAN+rVV10": 237.5, "HSE06": 233.2}, {"member": "n = 8 (Al32Sr8Hf8N48)", "note": "No value, as the wurtzite phase had 1 of its 24 columns turn over."}, {"member": "n = 12 (Al24Sr12Hf12N48)", "note": "Its own record lists a doubt. In r²SCAN, the reversed state of the route by the layered hexagonal structure had 1 of its 24 columns turn back.", "r²SCAN+rVV10": 186.7, "PBEsol": 150.8, "LDA": 147.6, "HSE06": 178.6}], "agreement": {"margin": 2.0, "all methods": {"on_each_member's_sign": {"agree": 5, "disagree": 0}, "on_each_pair's_order": {"agree": 9, "disagree": 0, "too_close_to_tell": 1}}, "HSE06 against r²SCAN+rVV10": {"on_each_member's_sign": {"agree": 5, "disagree": 0}, "on_each_pair's_order": {"agree": 9, "disagree": 0, "too_close_to_tell": 1}, "mean_difference": -5.12, "mean_absolute_difference_as_percent_of_the_mean_size": 2.2, "mean_absolute_difference_in_changes_between_members_as_percent_of_their_mean_size": 8.0}, "PBEsol against r²SCAN+rVV10": {"on_each_member's_sign": {"agree": 4, "disagree": 0}, "on_each_pair's_order": {"agree": 6, "disagree": 0}, "mean_difference": -38.1, "mean_absolute_difference_as_percent_of_the_mean_size": 16.7, "mean_absolute_difference_in_changes_between_members_as_percent_of_their_mean_size": 18.7}, "LDA against r²SCAN+rVV10": {"on_each_member's_sign": {"agree": 4, "disagree": 0}, "on_each_pair's_order": {"agree": 6, "disagree": 0}, "mean_difference": -38.9, "mean_absolute_difference_as_percent_of_the_mean_size": 17.0, "mean_absolute_difference_in_changes_between_members_as_percent_of_their_mean_size": 16.6}, "r²SCAN against r²SCAN+rVV10": {"on_each_member's_sign": {"agree": 3, "disagree": 0}, "on_each_pair's_order": {"agree": 3, "disagree": 0}, "mean_difference": 8.7, "mean_absolute_difference_as_percent_of_the_mean_size": 3.6, "mean_absolute_difference_in_changes_between_members_as_percent_of_their_mean_size": 1.4}}}, {"quantity": "the barrier on the lowest free path found, in meV per formula unit", "methods_and_checks": ["DFT, from structures that the learned potential PET-MAD proposed. Each semilocal functional has its own relaxations, and any other method is a single point on those of r²SCAN+rVV10. A barrier is its top over the starting state, so it leaves out the larger climb from any lower structure on the way. On a free path the rows of atoms needn't reverse in step, so its barrier depends on the cell's size. The main method is r²SCAN+rVV10. The other methods have only the saddle that is highest in the main one. Barriers have no measured values. The nearest checks against measurements follow, for r²SCAN+rVV10. The steepest slope of a uniform reversal's energy against its polarisation, in stress-free cells, against alloy films' coercive fields: 4.0 times as large on 9 values (mark 50%). This missed our marks. In clamped AlScN it's 6 times. Films switch by nuclei and moving walls. That slope's relative changes, against those of coercive fields: the changes are 39% off; 12 of 14 go the right way. This met our marks."], "members": [{"member": "n = 0 (Al48N48)", "r²SCAN+rVV10": 95.0, "r²SCAN": 91.4, "PBEsol": 92.5, "LDA": 96.0, "HSE06": 92.0}, {"member": "n = 2 (Al44Sr2Hf2N48)", "r²SCAN+rVV10": 77.6, "r²SCAN": 74.1, "PBEsol": 75.6, "LDA": 78.6, "HSE06": 74.0}, {"member": "n = 4 (Al40Sr4Hf4N48)", "r²SCAN+rVV10": 75.4, "r²SCAN": 71.5, "PBEsol": 75.5, "LDA": 78.4, "HSE06": 71.8}, {"member": "n = 6 (Al36Sr6Hf6N48)", "r²SCAN+rVV10": 45.3, "r²SCAN": 41.2, "PBEsol": 48.8, "LDA": 51.2, "HSE06": 40.2}, {"member": "n = 8 (Al32Sr8Hf8N48)", "note": "No value, as the wurtzite phase had 1 of its 24 columns turn over."}, {"member": "n = 12 (Al24Sr12Hf12N48)", "note": "Its own record lists a doubt. In PBEsol and LDA no saddle was found near the free path's top, so it has no value there. In PET-MAD the free path passes through a structure 19 meV per formula unit below both polar states. The barrier that is given counts from the start, and the climb out of that structure is larger.", "r²SCAN+rVV10": 18.5, "r²SCAN": 15.3, "HSE06": 13.7}], "agreement": {"margin": 2.0, "all methods": {"on_each_member's_sign": {"agree": 5, "disagree": 0}, "on_each_pair's_order": {"agree": 9, "disagree": 0, "too_close_to_tell": 1}}, "r²SCAN against r²SCAN+rVV10": {"on_each_member's_sign": {"agree": 5, "disagree": 0}, "on_each_pair's_order": {"agree": 10, "disagree": 0}, "mean_difference": -3.66, "mean_absolute_difference_as_percent_of_the_mean_size": 5.9, "mean_absolute_difference_in_changes_between_members_as_percent_of_their_mean_size": 1.2}, "HSE06 against r²SCAN+rVV10": {"on_each_member's_sign": {"agree": 5, "disagree": 0}, "on_each_pair's_order": {"agree": 10, "disagree": 0}, "mean_difference": -4.02, "mean_absolute_difference_as_percent_of_the_mean_size": 6.4, "mean_absolute_difference_in_changes_between_members_as_percent_of_their_mean_size": 2.9}, "PBEsol against r²SCAN+rVV10": {"on_each_member's_sign": {"agree": 4, "disagree": 0}, "on_each_pair's_order": {"agree": 5, "disagree": 0, "too_close_to_tell": 1}, "mean_difference": -0.225, "mean_absolute_difference_as_percent_of_the_mean_size": 2.8, "mean_absolute_difference_in_changes_between_members_as_percent_of_their_mean_size": 13.3}, "LDA against r²SCAN+rVV10": {"on_each_member's_sign": {"agree": 4, "disagree": 0}, "on_each_pair's_order": {"agree": 5, "disagree": 0, "too_close_to_tell": 1}, "mean_difference": 2.73, "mean_absolute_difference_as_percent_of_the_mean_size": 3.7, "mean_absolute_difference_in_changes_between_members_as_percent_of_their_mean_size": 11.0}}}, {"quantity": "the polarisation that reverses by the layered hexagonal structure, in μC/cm²", "methods_and_checks": ["DFT, from structures that the learned potential PET-MAD proposed. Each semilocal functional has its own relaxations, and any other method is a single point on those of r²SCAN+rVV10. The nearest checks against measurements follow, for r²SCAN+rVV10. The polarisation, against the remanent one of AlScN, AlBN, AlYN, AlGdN, GaScN and ZnMgO films: 7% off on 15 values (mark 10%); the changes are 37% off; 6 of 6 go the right way. This met our marks."], "members": [{"member": "n = 0 (Al48N48)", "r²SCAN+rVV10": 135.0, "r²SCAN": 134.7, "PBEsol": 133.8, "LDA": 136.0}, {"member": "n = 2 (Al44Sr2Hf2N48)", "r²SCAN+rVV10": 128.3, "r²SCAN": 128.1, "PBEsol": 127.3, "LDA": 129.3}, {"member": "n = 4 (Al40Sr4Hf4N48)", "r²SCAN+rVV10": 123.4, "r²SCAN": 123.2, "PBEsol": 122.4, "LDA": 124.3}, {"member": "n = 6 (Al36Sr6Hf6N48)", "r²SCAN+rVV10": 118.2, "r²SCAN": 118.0, "PBEsol": 117.2, "LDA": 118.9}, {"member": "n = 8 (Al32Sr8Hf8N48)", "note": "No value, as the wurtzite phase had 1 of its 24 columns turn over."}, {"member": "n = 12 (Al24Sr12Hf12N48)", "note": "Its own record lists a doubt. In r²SCAN, the reversed state of the route by the layered hexagonal structure had 1 of its 24 columns turn back.", "r²SCAN+rVV10": 97.4, "PBEsol": 97.1, "LDA": 98.3}], "agreement": {"margin": 0.3, "all methods": {"on_each_member's_sign": {"agree": 5, "disagree": 0}, "on_each_pair's_order": {"agree": 10, "disagree": 0}}, "PBEsol against r²SCAN+rVV10": {"on_each_member's_sign": {"agree": 5, "disagree": 0}, "on_each_pair's_order": {"agree": 10, "disagree": 0}, "mean_difference": -0.9, "mean_absolute_difference_as_percent_of_the_mean_size": 0.7, "mean_absolute_difference_in_changes_between_members_as_percent_of_their_mean_size": 2.1}, "LDA against r²SCAN+rVV10": {"on_each_member's_sign": {"agree": 5, "disagree": 0}, "on_each_pair's_order": {"agree": 10, "disagree": 0}, "mean_difference": 0.9, "mean_absolute_difference_as_percent_of_the_mean_size": 0.7, "mean_absolute_difference_in_changes_between_members_as_percent_of_their_mean_size": 0.8}, "r²SCAN against r²SCAN+rVV10": {"on_each_member's_sign": {"agree": 4, "disagree": 0}, "on_each_pair's_order": {"agree": 6, "disagree": 0}, "mean_difference": -0.225, "mean_absolute_difference_as_percent_of_the_mean_size": 0.2, "mean_absolute_difference_in_changes_between_members_as_percent_of_their_mean_size": 0.5}}}]}